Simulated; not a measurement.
{"formula": "C16H26NiO2S4", "space_group": "P-1", "property": "Bader charges", "method": {"name": "r²SCAN+rVV10, with Bader's analysis of the density", "program": "our DFT code", "known_error": "In our tests on over 100 crystals, our DFT code's and VASP's mean charges of an element differed by 0.01 e in the median, and by about 0.3 e at most, in perchlorates, where our DFT code's match a calculation with all the electrons."}, "notes": ["Sites are numbered by element in the order of the structure's list, and are given only where an element's atoms differ by 0.05 e or more.", "A Bader charge is not an oxidation state: in a salt it's usually smaller, and in an alloy it also counts how the atoms share the space.", "Our own script averages the atoms' charges, and gives any maximum of the density on a bond between two like atoms of a non-metal or metalloid to those atoms."], "caution": "The crystal's structure or ground state is in some doubt; see the notes after the results.", "values": {"mean_charges_e": {"Ni": 0.58, "H": 0.01, "C": 0.08, "O": -1.14, "S": 0.02}, "charges_of_unlike_sites_e": {"H1": 0.01, "H2": 0.01, "H3": -0.01, "H4": 0.02, "H5": 0.02, "H6": 0.01, "H7": 0.06, "H8": 0.02, "H9": 0.0, "H10": 0.01, "H11": 0.0, "H12": 0.0, "H13": 0.0, "C1": 0.2, "C2": 0.01, "C3": 0.02, "C4": 0.37, "C5": 0.06, "C6": 0.01, "C7": 0.01, "C8": -0.02}, "mean_basin_volumes_Å3": {"Ni": 13.3, "H": 6.7, "C": 8.1, "O": 14.4, "S": 27.1}}, "structure": {"cell": {"a": 6.542, "b": 7.874, "c": 10.243, "alpha": 105.8, "beta": 98.06, "gamma": 108.59}, "sites": [["Ni", "1a", 0, 0, 0], ["H", "2i", 0.0617, 0.7932, 0.4411], ["H", "2i", 0.0003, 0.7457, 0.1787], ["H", "2i", 0.1351, 0.0247, 0.6758], ["H", "2i", 0.1907, 0.4737, 0.943], ["H", "2i", 0.1022, 0.3872, 0.5039], ["H", "2i", 0.2391, 0.1204, 0.4735], ["H", "2i", 0.3002, 0.5834, 0.7489], ["H", "2i", 0.3552, 0.2265, 0.9179], ["H", "2i", 0.3643, 0.8425, 0.3027], ["H", "2i", 0.4886, 0.992, 0.7709], ["H", "2i", 0.4327, 0.9349, 0.5872], ["H", "2i", 0.4424, 0.3351, 0.5903], ["H", "2i", 0.5046, 0.4028, 0.8545], ["C", "2i", -0.0149, 0.6866, 0.813], ["C", "2i", 0.1602, 0.3692, 0.84], ["C", "2i", 0.1041, 0.317, 0.5824], ["C", "2i", 0.1486, 0.4582, 0.7269], ["C", "2i", 0.297, 0.1378, 0.692], ["C", "2i", 0.279, 0.2265, 0.5774], ["C", "2i", 0.3431, 0.2878, 0.8346], ["C", "2i", 0.4732, 0.0501, 0.6862], ["O", "2i", 0.0392, 0.4751, 0.2777], ["S", "2i", 0.2232, 0.2282, 0.1923], ["S", "2i", 0.2111, 0.8363, 0.9463]], "relaxed_in": "r²SCAN+rVV10", "starting_structure": "a measured one from the Crystallography Open Database"}, "ground_state": {"method": "r²SCAN+rVV10", "program": "our DFT code", "energy_above_hull_meV_per_atom": 108, "magnetic_order": "none"}, "notes_on_the_results": {"notes": ["The basins leave out 3% of the cell, where the density is under 0.001 electrons per bohr³.", "The remaining notes are on the crystal's structure and ground state.", "Its volume ends 7% smaller than in the measured structure from which it began. The calculation leaves out thermal and zero-point expansion.", "In our tests on crystals of molecules, so narrow a gap in r²SCAN+rVV10 was typically 40 to 50% narrower than HSE06's."]}, "run_times": {"this_property": ["Our DFT code, r²SCAN+rVV10 single point with Bader charges (49 atoms, 100 k-points): 40 s on 16 vCPUs (AMD EPYC)."]}}